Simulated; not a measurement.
{"material": "amorphous As₂₁In₁₇Ag₅Se₅₇", "nominal_atomic_percent": {"Ag": 5.0, "As": 21.0, "In": 17.0, "Se": 57.0}, "how_its_cells_were_made": "The learned potential PET-MAD-S 1.6 cooled 6 melts of about 100 atoms (starting temperature 1100 to 1300 K) at 8.4 to 10 K/ps, under 1 GPa and with its pressure corrected to DFT's, to 45% of their starting temperature, and then to 300 K in a few ps. VASP, in r²SCAN+rVV10 without spin, then relaxed each glass's atoms and volume at 0 K. The melts were cooled under a load, which was chosen to bring six trial glasses near their measured densities. So fast a quench leaves more disorder than a real glass has, and the composition may really crystallise or unmix.", "cell": "Number 6 of 6. One cell's values scatter about the glass's.", "atoms_in_the_cell": {"Ag": 5, "As": 22, "In": 17, "Se": 58}, "structure": {"method": "A learned potential's quench, last relaxed in r²SCAN+rVV10 by our DFT code.", "cubic_cell_side_angstrom": 14.189, "positions_angstrom": {"Ag": [[13.32, 3.85, 10.99], [7.17, 0.41, 5.38], [8.77, 7.85, 2.28], [9.29, 7.46, 13.64], [1.03, 0.14, 3.79]], "As": [[1.08, 1.0, 10.44], [13.27, 3.79, 2.54], [11.92, 11.38, 2.49], [10.79, 0.52, 13.33], [6.41, 8.31, 10.57], [12.8, 1.06, 6.86], [10.48, 4.05, 13.3], [13.63, 10.66, 10.91], [0.97, 1.51, 7.92], [4.71, 13.41, 2.02], [6.97, 4.11, 6.52], [6.16, 3.47, 0.09], [10.91, 4.14, 5.6], [11.14, 3.07, 7.87], [13.2, 1.18, 13.34], [12.7, 9.26, 3.59], [2.27, 6.53, 6.39], [4.28, 2.45, 4.18], [2.76, 3.33, 7.54], [9.93, 7.2, 6.26], [4.46, 11.52, 9.17], [12.2, 12.27, 4.84]], "In": [[0.64, 11.85, 7.39], [5.35, 9.5, 2.78], [3.81, 3.4, 11.52], [5.72, 7.65, 5.88], [1.77, 9.08, 4.25], [8.54, 13.22, 1.47], [6.15, 0.43, 11.4], [8.76, 10.8, 4.95], [5.12, 7.01, 13.57], [2.11, 4.05, 0.4], [2.56, 12.09, 12.38], [10.06, 8.78, 9.95], [8.11, 12.45, 8.32], [7.71, 4.1, 10.79], [9.01, 12.03, 11.76], [9.06, 2.87, 2.37], [13.04, 7.08, 0.85]], "Se": [[7.69, 2.24, 12.67], [5.58, 13.06, 7.78], [3.94, 7.52, 3.82], [1.31, 12.84, 10.19], [8.14, 3.07, 8.39], [5.06, 12.13, 11.48], [10.27, 11.27, 9.44], [12.66, 0.44, 4.46], [1.58, 5.25, 8.34], [11.65, 8.76, 13.51], [8.09, 6.78, 4.74], [4.12, 5.53, 1.19], [2.29, 3.45, 5.16], [9.19, 13.13, 6.04], [7.17, 12.76, 13.59], [13.24, 3.7, 5.01], [11.07, 12.34, 13.34], [11.31, 7.41, 2.82], [12.88, 1.12, 10.89], [5.55, 5.39, 11.38], [1.57, 4.52, 12.06], [0.38, 9.27, 1.95], [10.56, 0.75, 1.59], [14.0, 13.21, 13.98], [9.55, 10.87, 2.4], [6.71, 12.99, 3.32], [3.62, 0.05, 4.06], [4.4, 8.76, 11.76], [0.26, 7.58, 5.8], [12.41, 8.37, 11.29], [12.7, 4.81, 13.53], [12.56, 4.7, 8.65], [6.37, 10.05, 8.86], [2.27, 14.01, 7.04], [12.51, 13.23, 7.94], [6.26, 10.18, 5.18], [9.52, 2.35, 4.83], [9.34, 5.05, 1.01], [4.52, 1.68, 9.81], [5.4, 5.58, 7.52], [3.58, 11.27, 2.09], [5.49, 2.08, 6.28], [0.37, 11.71, 4.65], [1.21, 9.88, 12.38], [9.76, 5.55, 11.55], [8.3, 9.27, 11.91], [8.75, 7.21, 8.4], [0.87, 2.24, 1.98], [8.5, 14.18, 10.24], [0.6, 5.63, 2.21], [6.79, 8.65, 0.78], [14.12, 9.71, 8.78], [4.21, 2.11, 13.81], [6.67, 2.02, 1.95], [3.51, 8.44, 7.6], [10.68, 9.48, 6.05], [2.08, 13.91, 14.14], [2.96, 10.36, 6.39]]}}, "density": {"method": "The volume that VASP's r²SCAN+rVV10 gave after the learned potential's quench.", "known_error": "It was about 4% under the measured density in 32 chalcogenide glasses and films.", "g_per_cm3": 5.07}, "thermal_conductivity": {"method": "Calculated by the harmonic theory of Allen and Feldman, in r²SCAN+rVV10 without spin, by our plane-wave PAW DFT code. That relaxed the cell's atoms again at its volume, to 0.003 eV/Å, and found its force constants by perturbation theory, at 420 eV and Γ. They were interpolated to 4×4×4 wavevectors, with the long-ranged forces of the Born charges. A mode's diffusivity sums its couplings to the others by the heat flux, and we gave that sum's delta function a Gaussian's standard deviation of 0.37 meV, which is four spacings of the lower half of the modes. The modes have Bose–Einstein statistics, and the structure is frozen at every temperature. Anharmonicity, the long free paths of sound waves, any electrons' heat and a film's interfaces are left out.", "known_error": "It usually reads low, and it failed its check on changes. For about 35 chalcogenide glasses and films at room temperature, it gave a median of about 0.75 of the measured value, and 0.6 to 1.15 for eight in ten. Most bulk selenides read about 0.7, as did Ge₂Sb₂Te₅, the best-measured film, while one laboratory's films and two Te-rich glasses mostly read high. It followed the changes among bulk Ge–Ga–Se glasses, but among like tellurides it did worse than assuming none. Other temperatures are unchecked, and many such glasses soften or crystallise below 600 K.", "at_300_k_w_per_m_k": 0.186, "along_x_y_and_z_at_300_k_w_per_m_k": [0.192, 0.177, 0.189], "by_temperature_w_per_m_k": {"100 K": 0.167, "150 K": 0.178, "200 K": 0.183, "250 K": 0.185, "300 K": 0.186, "400 K": 0.188, "500 K": 0.188, "600 K": 0.189}}, "dielectric_response": {"method": "Perturbation theory in r²SCAN+rVV10 by our DFT code, on one shifted k-point, with the ions' part from the harmonic modes at Γ. One soft mode can dominate that part in a cell.", "known_error": "These weren't checked against measurements, and defect levels in a quenched cell's gap can inflate them. In 99 chalcogenide cells the electronic constant was a median 6% above that of a method in VASP, and the static one 9%.", "electronic_dielectric_constant": 9.21, "static_dielectric_constant": 17.0, "mean_born_charges_e": {"Ag": 1.11, "As": 1.71, "In": 3.1, "Se": -1.65}}, "run_times": ["r²SCAN+rVV10 relaxation, perturbation theory with a field and Allen–Feldman sums in our DFT code (102 atoms): 4,361 s on 16 vCPUs (AMD EPYC)."]}